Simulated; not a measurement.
{"formula": "Mg3Nb2O8", "space_group": "C2/m", "property": "surface energy and band edges", "of": {"face": "(1 1 1)", "termination": "half a plane of O, with half a plane of O at 0.77 Å and Mg at 1.20 Å beneath it as cut"}, "method": {"name": "r²SCAN on a slab, with HSE06 for the band edges that are marked so", "program": "dft", "known_error": "In our tests on ten faces, ionisation energies were on average 0.4 eV off in HSE06 and 0.8 in r²SCAN, and up to 1.1 and 1.7 too low (MgO), and seven faces' affinities 0.3 and 0.4 eV off on average, and up to 0.9 and 1.2; the surface energy is untested."}, "notes": ["The band edges are the crystal's own, and leave out the face's states in the gap.", "The cut isn't flat, but goes round some atoms.", "The cut breaks 16.8 Mg–O (2.09 to 2.10 Å) bonds per nm², for the two new faces together.", "The slab is bare and stoichiometric. A learned potential (PET-OMat) chose its cut and starting positions, from which r²SCAN relaxed it, with its middle held. A reconstruction may have been missed.", "The remaining notes are on the crystal's structure and ground state.", "In a wide-gap oxide of Ti, V, Nb, Ta, Mo or W, the gap in r²SCAN is typically 0 to 15% below the measured edge of absorption, by our tests."], "structure": {"cell": {"a": 10.475, "b": 6.077, "c": 5.173, "beta": 111.57}, "sites": [["Mg", "2a", 0, 0, 0], ["Mg", "4h", 0, 0.2569, 0.5], ["Nb", "4i", 0.3113, 0, 0.8488], ["O", "4i", 0.1157, 0, 0.7447], ["O", "4i", 0.3834, 0, 0.2315], ["O", "8j", 0.1182, 0.2521, 0.2545]], "relaxed_in": "r²SCAN", "starting_structure": "a calculated one from the Alexandria database", "slab": {"atoms": 78, "thickness_A": 19.3, "surface_cell": {"a": 6.05, "b": 7.98, "gamma": 79.9}}}, "values": {"surface_energy_J_per_m2": 1.04, "ionisation_energy_eV": 8.46, "electron_affinity_eV": 3.65, "ionisation_energy_hse06_eV": 9.26, "electron_affinity_hse06_eV": 3.33, "gap_at_face_eV": 3.97, "filled_surface_states_above_valence_top_eV": 0.85, "tensile_surface_stress_averaged_over_directions_N_per_m": 0.5, "outer_atoms_move_out_from_slab_middle_A": {"O": 0.0}}, "ground_state": {"method": "r²SCAN", "program": "dft", "energy_above_hull_meV_per_atom": 47, "magnetic_order": "none"}, "run_times": {"this_property": ["The learned potential PET-OMat, first guess at the structure, which DFT may not use (13 atoms): 11 s on 4 vCPUs (AMD EPYC).", "The learned potential PET-OMat, screening and relaxations of candidate slabs, 4 runs (at most 128 atoms): from 1.8 min (1 face) to 8.6 min (15 faces) on 16 vCPUs (AMD EPYC), summing to 18 min.", "r²SCAN relaxation in a fixed cell, 2 runs (52 atoms, cell with vacuum): 33 s (6 k-points, 5 steps) and 75 s (9 k-points, 6 steps) on 4 vCPUs.", "r²SCAN single point, 4 runs: from 6 s (13 atoms, 96 k-points) to 69 s (52 atoms, 12 k-points, cell with vacuum) on 4 vCPUs, summing to 2.5 min.", "r²SCAN relaxation in a fixed cell, 4 runs (cell with vacuum): from 19 s (39 atoms, 9 k-points, 7 steps) to 40 s (65 atoms, 9 k-points, 7 steps) on 16 vCPUs (AMD EPYC), summing to 2.1 min.", "r²SCAN single point, 7 runs (cell with vacuum): from 6 s (52 atoms, 4 k-points) to 37 s (78 atoms, 12 k-points) on 16 vCPUs (AMD EPYC), summing to 2.6 min.", "r²SCAN single point, 2 runs: 9 s (13 atoms, 96 k-points) and 17 s (39 atoms, 4 k-points, cell with vacuum) on 4 vCPUs (AMD EPYC).", "r²SCAN single point with band energies, 3 runs (cell with vacuum): from 35 s (65 atoms, 16 k-points, bands at 13 k-points) to 64 s (78 atoms, 12 k-points, bands at 20 k-points) on 16 vCPUs (AMD EPYC), summing to 2.6 min.", "r²SCAN single point with band energies, 2 runs (13 atoms, bands at 1 k-point): 6 s (36 k-points) and 6 s (48 k-points) on 4 vCPUs (AMD EPYC).", "HSE06 single point with band energies (13 atoms, 36 k-points, bands at 4 k-points): 11 s on 16 vCPUs (AMD EPYC).", "HSE06 single point, 3 runs (4 k-points, cell with vacuum): from 24 s (39 atoms) to 62 s (52 atoms) on 16 vCPUs (AMD EPYC), summing to 2.1 min.", "Together these used 7.7 vCPU-hours.", "These runs were for 3 cuts of its faces together."]}}